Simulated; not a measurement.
{"formula": "GdAtCl2", "space_group": "C2/m", "property": "electric field gradients and quadrupole couplings", "method": {"name": "r²SCAN+rVV10", "program": "dft", "known_error": "In our tests on 74 crystals, none a known magnet or with a U, 83 quadrupole couplings lay typically 10% from the measured ones, but small ones can be far off, and in four salts with nearly degenerate d orbitals Fe's Mössbauer splittings were mostly 1.6 to 3 times too large."}, "notes": ["The gradients are for atoms at rest. Vzz is the tensor's principal value of largest size. A coupling is the size of eQVzz/h, for the isotope's tabulated quadrupole moment Q (Stone, IAEA, INDC(NDS)-0833, 2021).", "Spin–orbit coupling is left out, which can move the gradients at and beside Gd and At. In our tests it moved some heavy elements' by next to nothing, and Bi's in Bi₂Se₃ by over half.", "The gradient at Gd is less sure than the known error says: in our tests on three metals, Gd's was 0.4 to 1.6 times the measured one.", "We haven't compared a gradient at At with measurement, so the known error doesn't cover it.", "The gradients are those of the magnetic state, whose order, uneven filling of the orbitals or slight distortion can give a site a gradient or an asymmetry that the structure's symmetry forbids. Where it makes a site's atoms differ, the largest is given. An NQR line leaves out the hyperfine field of that order, which would split it.", "The remaining notes are on the crystal's structure and ground state.", "Nearly all the compounds of At from which the hull is built are copies of like elements' compounds, so a missing competing phase is likelier than usual.", "Spin–orbit coupling, left out unless a result names it, is strong in At. In our r²SCAN tests it raised four astatides' formation energies by 0.2 eV per At atom, lowered KAtF₄'s by as much, and narrowed the astatides' gaps by up to 0.9 eV.", "The gap of a halide in r²SCAN+rVV10 is typically 25 to 35% too narrow, by our tests.", "With spin–orbit coupling a gap in r²SCAN+rVV10 is usually too narrow, so it needn't be nearer the real one than the gap without.", "r²SCAN+rVV10 can choose the wrong magnetic order, or give one to a crystal that really has none."], "structure": {"cell": {"a": 6.794, "b": 13.271, "c": 6.473, "beta": 99.32}, "sites": [["Gd", "4g", 0, 0.1681, 0], ["At", "4i", 0.2291, 0, 0.2842], ["Cl", "8j", 0.2853, 0.1916, 0.7649]], "relaxed_in": "r²SCAN+rVV10", "starting_structure": "a guess, made by putting other elements into another crystal's structure, with its cell estimated from like compounds, by learned potentials and a fit to DFT's volumes"}, "values": {"sites": {"Gd": {"Vzz_1e21_V_per_m2": -4.81, "asymmetry": 0.04, "isotope": "155Gd", "quadrupole_coupling_size_MHz": 148, "highest_NQR_line_MHz": 73.8}, "At": {"Vzz_1e21_V_per_m2": -28.9, "asymmetry": 0.24}, "Cl": {"Vzz_1e21_V_per_m2": -3.67, "asymmetry": 0.55, "Vzz_axis": "at 88° to its shortest bond (to Gd)", "isotope": "35Cl", "quadrupole_coupling_size_MHz": 7.25, "highest_NQR_line_MHz": 3.81}}}, "ground_state": {"method": "r²SCAN+rVV10", "program": "dft", "energy_above_hull_meV_per_atom": 49, "magnetic_order": "antiferromagnetic"}, "notes_on_the_results": {"notes": ["By Löwdin's projections, Cl's p orbital along the axis of Vzz holds 1.86 electrons, and the two across it 1.78 each on average. These counts move charge from anions to cations, so they compare only between sites with like neighbours, and to about 0.03 electron. In our tests an imbalance of under 0.2 electron followed the gradient poorly."]}, "run_times": {"this_property": ["r²SCAN+rVV10 single point with electric field gradients (8 atoms, 135 k-points, spin-polarised): 91 s on 16 vCPUs (Intel Xeon).", "r²SCAN+rVV10 single point (8 atoms, 135 k-points, spin-polarised): 36 s on 16 vCPUs (AMD EPYC).", "Together these used 34 vCPU-minutes."]}}